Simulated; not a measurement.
{"formula": "KNaS", "space_group": "Pnma", "property": "point defect", "of": {"defect": "Na vacancy"}, "method": {"name": "HSE06 supercell at one k-point, with the atoms held where r²SCAN left them after a search in PBEsol, and corrected for its size", "program": "VASP 6.6.1, with our DFT code for the band gap and the permittivities, and pydefect 0.10.1 for the correction", "known_error": "This sort of defect wasn't checked systematically, but donors' levels deeper than 0.1 eV were 0.3 eV from measured ones on average, and anion vacancies' 0.5 eV; it binds localised holes less deeply than our study in r²SCAN, by up to 2 eV in the widest gaps."}, "notes": ["Charges from +1 to −1 were calculated, in a supercell of 48 atoms whose images lie 11.4 Å apart. There, at one mean-value k-point, away from Γ, VASP relaxed five defect structures with PBEsol, and then, with r²SCAN, the best at each charge that the defect held. A relaxation stops, often at its first step in the second functional, once it is predicted to gain under 4 meV more in the first or 8 meV in the second, and that gain is counted. One that runs out of steps may have up to 50 meV left. The size correction (after Kumagai and Oba) uses a static permittivity of 7.4 to 8.1 by axis.", "The remaining notes are on the crystal's structure and ground state.", "The gap in r²SCAN is typically 20 to 30% too narrow, by our tests."], "caution": "Some of these results are doubtful; see the notes after them.", "structure": {"cell": {"a": 7.783, "b": 4.632, "c": 8.297}, "sites": [["K", "4c", 0.0121, 0.25, 0.1845], ["Na", "4c", 0.146, 0.25, 0.5757], ["S", "4c", 0.282, 0.25, 0.8953]], "relaxed_in": "r²SCAN", "starting_structure": "a calculated one from the Materials Project"}, "values": {"host_band_gap_eV": 3.62, "stable_charges": [0, -1], "further_charges_may_be_stable": true, "transition_levels": [{"charges": "0/-1", "above_valence_band_eV": null, "below_conduction_band_eV": null}]}, "ground_state": {"method": "r²SCAN", "program": "our DFT code", "energy_above_hull_meV_per_atom": 0, "magnetic_order": "none"}, "notes_on_the_results": {"notes": ["VASP then ran HSE06 on two of the defect's structures and on the perfect cell, with the atoms held. Those are the states that were stable in r²SCAN or might become so, and the hybrid hasn't tested any other charge. The valence-band top is the perfect cell's highest level, moved by r²SCAN's step from its k-point to the true top, and the gap of 3.6 eV is HSE06's by our DFT code.", "As the Fermi level rises through the gap, the defect's charge goes from 0 to −1. (0/−1) isn't settled: at a charge of 0, the study in r²SCAN, with self-interaction taken out, traps its hole, and the hybrid binds it less than that study does, and by under 0.6 eV if at all, on a structure from that study. It isn't known whether the defect can turn positive.", "Counting from the valence-band top, the study from r²SCAN's energies, in the same gap, has (0/−1) at 1.01 eV. That study's energy at a charge of 0 isn't plain r²SCAN's, whose self-interaction tends to spread a carrier. The trapped hole's energy is taken from its orbital, as calculated in the same structure without that carrier.", "At a charge of −1, its 4 nearest S (at first 2.81 to 2.86 Å away) move about 0.2 Å outwards, and its 3 nearest K (at first 3.29 to 3.41 Å away) move about 0.35 Å inwards.", "With self-interaction taken out, the study in r²SCAN traps a hole 1.01 eV from the valence-band top, at a charge of 0. Methods can differ by half an eV or more on such a carrier, even on one structure.", "These further numbers aren't settled. A state at a charge of 0 isn't counted, since a carrier is bound less than in r²SCAN with its self-interaction taken out. If it is counted, then by HSE06's own states, at 0 and −1, (0/−1) lies 0.32 eV above the valence-band top.", "No starting structure put a second hole into the first one's distortion, so a state with two may lie lower than any here, which would deepen its level or add one.", "HSE06 often makes so wide a gap too narrow, by a few tenths of an eV or, in the widest, by over 2 eV, so levels may lie further from one edge or both than is given, and one just inside the true gap may be missed."]}, "run_times": {"this_property": ["Our DFT code, r²SCAN single point (12 atoms, 45 k-points): 6 s on 4 vCPUs (Intel Xeon Platinum 8488C).", "Our DFT code, HSE06 single point (12 atoms, 16 k-points): 25 s on 16 vCPUs (Intel Xeon).", "Our DFT code, r²SCAN single point with band energies (12 atoms, 72 k-points, bands at 4 k-points): 12 s on 4 vCPUs (Intel Xeon).", "Our DFT code, r²SCAN DFPT Γ-point phonons, permittivity and Born charges with their ground state (12 atoms, 45 k-points, further k-points of its own for the field's response): 42 s on 4 vCPUs (AMD EPYC 9R45).", "pydefect, finite-size charge corrections, 11 runs: 2 to 3 s each on 4 vCPUs, summing to 26 s.", "Its runs, timed or not, include those on the perfect crystal, and the semilocal search for the defect's structures."]}}